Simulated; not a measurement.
{"formula": "La4InSbN", "space_group": "Cmcm", "property": "plasma frequency and Fermi velocity", "method": {"name": "r²SCAN+rVV10", "program": "The DFT code and BoltzTraP2 26.3.1", "known_error": "In our tests on 28 metals, its plasma frequencies missed the measured ones by 13% in the median and were mostly too high, most of all in the magnets Fe and FeSn, at 1.7 and 2.6 times the measured."}, "notes": ["BoltzTraP2 interpolated the bands from 4379 irreducible k-points. The sums over the Fermi surface are at 300 K, without spin–orbit coupling. The plasma frequency is Drude's, unscreened. All electrons are taken to have one mean free path λ, which isn't calculated. Correlations that make electrons heavier are left out.", "These are the figures of the magnetic order that is given, and can change much with that order."], "caution": "The crystal's structure or ground state is in some doubt; see the notes after the results.", "values": {"plasma_frequency_eV": 1.83, "rms_fermi_velocity_1e5_m_per_s": 2.33, "resistivity_times_mean_free_path_1e-16_ohm_m2": 37.4, "lowest_plasma_frequency_eV": 1.59, "highest_plasma_frequency_eV": 1.99, "resistivity_times_mean_free_path_along_best_axis_1e-16_ohm_m2": 30.5, "resistivity_times_mean_free_path_along_worst_axis_1e-16_ohm_m2": 49.2, "spin_polarisation_of_current_percent": 3}, "structure": {"cell": {"a": 7.006, "b": 16.925, "c": 7.023}, "sites": [["La", "4c", 0, 0.0835, 0.25], ["La", "4c", 0, 0.4159, 0.25], ["La", "8d", 0.25, 0.25, 0], ["In", "4c", 0, 0.611, 0.25], ["Sb", "4c", 0, 0.8899, 0.25], ["N", "4c", 0, 0.2644, 0.25]], "relaxed_in": "r²SCAN+rVV10", "starting_structure": "a calculated one from the Alexandria database"}, "ground_state": {"method": "r²SCAN+rVV10", "program": "dft", "energy_above_hull_meV_per_atom": 106, "magnetic_order": "ferromagnetic", "kind_of_order_is_decided_in_this_method": false}, "notes_on_the_results": {"notes": ["The plasma frequency is 1.99 eV along c, 1.87 along a and 1.59 along b, with a root mean square of 1.83.", "The resistivity times λ is 30.5 × 10⁻¹⁶ Ω m² along c, 36.8 along a and 49.2 along b, with a harmonic mean of 37.4.", "The mean plasma frequency is 1.31 eV for the majority spin and 1.27 eV for the minority spin, which add in squares. In these sums the two spins have 0.40 and 0.29 states per eV and atom, with root-mean-square velocities of 2.20 and 2.50 × 10⁵ m/s. With one relaxation time, the current's spin polarisation is 3%, in favour of the majority spin.", "The remaining notes are on the crystal's structure and ground state.", "The magnetic order is undecided, since a rougher run with opposed spins, which are slight within the atomic spheres, ended near or below parallel spins and wasn't followed up. DFT often gives a metal weak moments that the real one lacks, so this one's may not be real."]}, "run_times": {"this_property": ["r²SCAN+rVV10 single point with band energies, 18 runs (14 atoms, 200 k-points, spin-polarised): from 75 s (bands at 525 k-points) to 4.3 min (bands at 730 k-points) on 16 vCPUs, summing to 40 min.", "BoltzTraP2, band interpolation and Boltzmann transport, 5 runs (14 atoms, 18 bands): from 4 s (240 irreducible k-points) to 21 s (1,575 irreducible k-points) on 4 vCPUs (AMD EPYC), summing to 45 s.", "BoltzTraP2, band interpolation and Boltzmann transport (14 atoms, 18 bands, 4,379 irreducible k-points): 81 s on 32 vCPUs (AMD EPYC).", "Together these used 12 vCPU-hours."]}}